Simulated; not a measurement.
{"formula": "C6H16AuBF4N4", "space_group": "C2/c", "property": "orbital make-up of the electronic states", "method": {"name": "r²SCAN+rVV10, with Löwdin's projections of the states", "program": "our DFT code", "known_error": "In our tests on 61 crystals, our DFT code and VASP agreed within 0.05 eV on a centre and 1 point on a share nine times in ten, but another choice of orbitals often changes a share by 10 to 60% of itself, and typically moves a centre by 0.1 eV, or by 0.3 for an early metal's d and 0.7 for a metal's p."}, "notes": ["Our DFT code projects the states on free atoms' orbitals, made orthogonal by Löwdin's method, and our own script averages over energy, so counts and shares are approximate.", "A shell's centre is the mean energy of the middle 80% of its filled states, over all its element's atoms, and its marks are the means around their 10% and 90% points. Its count includes its share of the bonds, so a formally empty shell has one too.", "Energies are from the valence-band top, and states are counted down to −12 eV. A shell may have gaps between its marks, so its centre is a mean and needn't be a level. Weight in a distant band can pull a mark far out, and the centre too.", "The shares of the highest filled and the lowest empty state are means over any states that are degenerate with them. Those within 0.3 eV can differ, since a flatter band nearby can outweigh that state.", "These states are calculated without spin–orbit coupling, which would split Au 5d.", "The remaining notes are on the crystal's structure and ground state.", "In a crystal of molecules, the gap in r²SCAN+rVV10 was typically 35 to 45% narrower than by G₀W₀ in our tests.", "With spin–orbit coupling a gap in r²SCAN+rVV10 is usually too narrow, so it needn't be nearer the real one than the gap without."], "caution": "Some of these results are doubtful; see the notes after them.", "structure": {"cell": {"a": 11.79, "b": 14.308, "c": 6.654, "beta": 94.48}, "sites": [["N", "8f", 0.221, 0.0701, 0.1803], ["N", "8f", 0.2303, 0.9117, 0.1905], ["H", "8f", 0.0966, 0.1625, 0.0511], ["H", "8f", 0.0997, 0.4479, 0.2232], ["H", "8f", 0.12, 0.3385, 0.3437], ["H", "8f", 0.122, 0.1704, 0.3176], ["H", "8f", 0.134, 0.4418, 0.4877], ["H", "8f", 0.188, 0.1494, 0.6974], ["H", "8f", 0.1962, 0.4268, 0.8513], ["H", "8f", 0.2245, 0.2139, 0.1591], ["Au", "4e", 0, 0.9856, 0.25], ["B", "4e", 0, 0.6949, 0.25], ["C", "8f", 0.1495, 0.4103, 0.3427], ["C", "8f", 0.162, 0.1592, 0.1769], ["C", "8f", 0.1682, 0.011, 0.7006], ["F", "8f", 0.0571, 0.3617, 0.8974], ["F", "8f", 0.0792, 0.2489, 0.6596]], "relaxed_in": "r²SCAN+rVV10", "starting_structure": "a measured one from the Crystallography Open Database"}, "values": {"filled_shells": {"N 2p": {"electrons_per_atom": 3.5, "centre_eV": -5.94, "lower_mark_eV": -10.4, "upper_mark_eV": -1.4}, "H 1s": {"electrons_per_atom": 0.6, "centre_eV": -6.25, "lower_mark_eV": -10.2, "upper_mark_eV": -3.3}, "Au 5d": {"electrons_per_atom": 9.5, "centre_eV": -2.62, "lower_mark_eV": -5.0, "upper_mark_eV": -1.8}, "B 2p": {"electrons_per_atom": 0.8, "centre_eV": -7.9, "lower_mark_eV": -8.2, "upper_mark_eV": -6.9}, "C 2p": {"electrons_per_atom": 2.9, "centre_eV": -5.89, "lower_mark_eV": -8.7, "upper_mark_eV": -3.1}, "F 2p": {"electrons_per_atom": 5.6, "centre_eV": -5.65, "lower_mark_eV": -8.5, "upper_mark_eV": -4.1}}, "shares_within_0.3_eV_of_the_valence_band_top_percent": {"Au 5d": 46, "C 2p": 12, "H 1s": 1, "N 2p": 1, "the rest": 40}, "shares_within_0.3_eV_of_the_conduction_band_bottom_percent": {"C 2p": 39, "N 2p": 26, "H 1s": 8, "Au 5d": 1, "the rest": 25}, "shares_of_the_highest_filled_state_percent": {"Au 5d": 48, "C 2p": 12, "H 1s": 1, "the rest": 39}, "shares_of_the_lowest_empty_state_percent": {"C 2p": 39, "N 2p": 27, "H 1s": 8, "the rest": 27}}, "ground_state": {"method": "r²SCAN+rVV10", "program": "our DFT code", "energy_above_hull_meV_per_atom": 152, "magnetic_order": "none"}, "notes_on_the_results": {"notes": ["What a shell has below the lowest energy that is counted, as in the 2s bands of N, O and F, is left out, so its count can be short. That limit may run through a band here, so the marks and centres of N 2p and H 1s may depend on it.", "The rest of the states lies in shells that aren't named, such as most elements' outer s, or in no orbital, as between the atoms. At the valence-band top it is so large that the named shells are a poor description. Most metals' empty p shells aren't projected on, so their neighbours' counts and shares take in part of that weight.", "The remaining notes are on the crystal's structure and ground state.", "Its volume ends 6% smaller than in the measured structure from which it began. The calculation leaves out thermal and zero-point expansion."]}, "run_times": {"this_property": ["Our DFT code, r²SCAN+rVV10 single point with density of states (64 atoms, 36 k-points, 324-point k-mesh for the density of states): 1.9 min on 16 vCPUs (Intel Xeon)."]}}